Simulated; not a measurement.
{"formula": "NaPbLaBr6", "space_group": "P-31c", "property": "effective masses", "method": {"name": "r²SCAN+rVV10 without spin–orbit coupling or phonons, as the bare bands' conductivity masses, averaged over each edge's carriers at 300 K", "program": "The DFT code and BoltzTraP2 26.3.1"}, "notes": ["A carrier's mass is the harmonic mean over directions.", "The distance to the next band is the least at one k-point, among the states within 0.1 eV of the edge.", "Spin–orbit coupling on its heavy atoms can change the masses markedly.", "The remaining notes are on the crystal's structure and ground state.", "Without spin–orbit coupling, the gap in r²SCAN+rVV10 of a halide of Tl or Pb is typically about 10% too narrow.", "With spin–orbit coupling a gap in r²SCAN+rVV10 is usually too narrow, so it needn't be nearer the real one than the gap without."], "caution": "Some of these results are doubtful; see the notes after them.", "structure": {"cell": {"a": 7.389, "c": 13.092}, "sites": [["Na", "2c", "1/3", "2/3", 0.25], ["Pb", "2b", 0, 0, 0], ["La", "2d", "2/3", "1/3", 0.25], ["Br", "12i", -0.0028, 0.3438, 0.624]], "relaxed_in": "r²SCAN+rVV10", "starting_structure": "a calculated one from the Alexandria database"}, "values": {"electron_mass_mₑ": 6.0, "electron_masses_by_direction_mₑ": {"in the ab plane": 7.1, "along c": 4.6}, "electron_density_of_states_mass_mₑ": 12, "effective_density_of_conduction_states_at_300_K_per_cm3": 1.1e+21, "conduction_bottom_at": "M", "distance_to_the_next_conduction_band_eV": 0.0, "hole_mass_mₑ": 0.77, "hole_masses_by_direction_mₑ": {"in the ab plane": 0.76, "along c": 0.78}, "hole_density_of_states_mass_mₑ": 0.71, "effective_density_of_valence_states_at_300_K_per_cm3": 1.5e+19, "valence_top_at": "Γ", "distance_to_the_next_valence_band_eV": 0.32}, "ground_state": {"method": "r²SCAN+rVV10", "program": "dft", "energy_above_hull_meV_per_atom": 68, "magnetic_order": "none"}, "notes_on_the_results": {"on_the_method": {"known_error": "We have no test on bands as narrow as its electrons', whose masses depend strongly on the functional, and whose real carriers often hop as small polarons."}}, "run_times": {"this_property": ["r²SCAN+rVV10 single point with band energies, 5 runs (18 atoms, 18 k-points): from 10 s (bands at 37 k-points) to 79 s (bands at 320 k-points) on 16 vCPUs (Intel Xeon), summing to 3.0 min.", "BoltzTraP2, band interpolation and Boltzmann transport (18 atoms, 21 bands, 143 irreducible k-points): 11 s on 4 vCPUs (AMD EPYC).", "Together these used 49 vCPU-minutes."]}}